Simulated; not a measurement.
{"formula": "Rb3Sc(PO4)2", "space_group": "P-3m1", "property": "refractive index and optical absorption", "method": {"name": "r²SCAN by independent particles, moved to HSE06's gap, without excitons, local fields, phonons or spin–orbit coupling", "program": "dft", "known_error": "In our tests on 54 crystals with direct gaps over 1.2 eV, it missed the refractive index measured below the gap by 3% on average, while Abbe numbers were about a quarter too high, and absorption near the edge was often only half the measured."}, "notes": ["The onsets share the error of HSE06's gap. In our tests on 19 crystals other than halides to which it gave over 6 eV, HSE06 missed the measured gap, mostly an edge of absorption, by 0.65 eV on average, and was usually too narrow.", "The remaining notes are on the crystal's structure and ground state.", "The gap in r²SCAN is typically 20 to 30% too narrow, by our tests."], "structure": {"cell": {"a": 5.53, "c": 8.039}, "sites": [["Rb", "1a", 0, 0, 0], ["Rb", "2d", "1/3", "2/3", 0.2427], ["Sc", "1b", 0, 0, 0.5], ["P", "2d", "1/3", "2/3", 0.7128], ["O", "2d", "1/3", "2/3", 0.9017], ["O", "6i", 0.1807, 0.8193, 0.6483]], "relaxed_in": "r²SCAN", "starting_structure": "a calculated one, made by putting other elements into a structure from the Materials Project or the Crystallography Open Database and relaxing it with the learned potential PET-OMat"}, "values": {"refractive_index_at_long_wavelengths": 1.64, "electronic_permittivity": 2.69, "refractive_index_at_589_nm": 1.66, "refractive_index_at_589_nm_by_polarisation": {"across c": 1.66, "along c": 1.64}, "birefringence_at_long_wavelengths": 0.02, "birefringence_at_589_nm": 0.021, "abbe_number": 61, "onset_of_direct_absorption_at_1_per_μm_eV": 6.43, "onset_above_band_gap_eV": 0.22, "onset_of_direct_absorption_at_10_per_μm_eV": 6.68, "direct_absorption_at_589_nm_per_μm": 0, "efficiency_of_an_ideal_solar_cell_0.5_μm_thick_by_direct_absorption_percent": 0.0}, "ground_state": {"method": "r²SCAN", "program": "dft", "energy_above_hull_meV_per_atom": 0, "magnetic_order": "none"}, "notes_on_the_results": {"notes": ["Every transition is moved up by 1.41 eV, which makes the least direct gap 6.28 eV, as in HSE06. The band gap in HSE06 is 6.21 eV, and without phonons nothing is absorbed between the two.", "The transition across r²SCAN's least direct gap, at A, is forbidden or nearly so: its Kane energy 2|p|²/m is under 0.01 eV. The first transition at that point whose mean Kane energy is 1 eV or more lies 0.57 eV higher.", "The polarisations' onsets lie close together: their spread, from where one reaches 1 per μm to where all do, is 0.08 eV.", "Up to 13 eV, the mean ε₂, smoothed by 0.1 eV, has peaks of 2.2 at 7.2 eV, 1.3 at 8.4 eV, 3.0 at 10.4 eV and 2.5 at 11.6 eV."]}, "run_times": {"this_property": ["HSE06 single point with band energies (14 atoms, 36 k-points, bands at 3 k-points): 30 s on 16 vCPUs (AMD EPYC).", "r²SCAN single point with independent-particle optics (14 atoms, 100 k-points, 98 bands, k·p interpolation between the k-points): 36 s on 4 vCPUs (Intel Xeon).", "r²SCAN single point with independent-particle optics (14 atoms, 100 k-points, 1 k-point for the optics, 33 empty bands): 13 s on 4 vCPUs (Intel Xeon).", "Together these used 11 vCPU-minutes."]}}